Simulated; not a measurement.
{"film": "amorphous In–Ga–Zn oxide (In:Ga:Zn = 2:1:3)", "defect": "an oxygen vacancy", "method": "Plane-wave PAW DFT in VASP 6.6.1, with the potentials In_d, Ga_d_GW, Zn, O and H, at 450 eV, in a periodic amorphous cell of about 72 metal atoms, made self-consistent at the one k-point (¼, ¼, ¼). Each run begins with a rough one in PBEsol, which in a charged cell gives a BRMIX warning, as it starts from neutral atoms. Every run is a single point at a structure that r²SCAN relaxed in our DFT code, in a cell that a learned potential had quenched. A defect's structure is a minimum from a search about one site. It needn't be the lowest there, nor its charge the stable one. The cell has one defect for about 100 O, and a uniform background cancels any charge. Its O are matched to the perfect film's by the least movement, which also names any vacant site, and a distance from the defect is from the nearest of that site and its H. r²SCAN and LAK are meta-GGAs, and HSE06 is a screened hybrid. A shift is a core electron's binding energy, as XPS sees it, less its element's mean in the perfect cell. An initial-state shift has no hole, and is that of the depth of r²SCAN's 1s level, for the metals too. A shift with the hole comes from the cost in total energy of taking an electron from one atom's O 1s, In 3d, Ga 2p or Zn 2p shell and out of the cell, while the valence electrons relax, without spin, and the atoms and the other core electrons are held. That cost less the 1s level's depth is set against its mean over eight O, or two atoms of that metal, drawn at random from the perfect cell, and the difference is added to the initial-state shift. A defect's cell is aligned with the perfect one on the levels of the half of the atoms that lie furthest from the defect. The atoms described are any hydroxyl's O, the nearest metal to any H on metal and, where electrons are trapped, the nearby metal or pair of metals whose spheres gain most s electrons in r²SCAN. Beside an H, those must also match the metals that hold the electrons in our DFT code. If that leaves no O or no metal, the most changed one is added, which is that within 4 Å whose 1s level the defect moves most, up or down. In, Ga and Zn count as bonded to O within 2.65, 2.35 and 2.5 Å, and to H within 2.45, 2.2 and 2.25, and H to O within 1.3.", "film's_making": "The film is modelled by 7 cubic, periodic and stoichiometric cells of 162 atoms, with no surface and no hydrogen of their own. A learned potential cooled each from a melt, at 10 K/ps from 1,900 to 700 K, at no pressure. 3 more of this film's cells were dropped for beginning to crystallise. r²SCAN relaxed the cells to zero pressure, though a cube keeps a shear stress of about 1 GPa, and aged them: it put a vacancy (neutral, and +2) or a proton at each O, or a hydride beside each metal atom, relaxed, undid that and relaxed again, and kept any form that was over 0.04 eV lower with no O–O or metal–metal bond. A wider search can still find lower ones. A sputtered or ALD film isn't made so, and its structure may differ.", "known_errors": "An initial-state shift can have the wrong sign beside a defect: in our first 450 or so defects, r²SCAN's hole added 0.4 to 1.0 eV at a hydroxyl, and took 0.3 to 1.0 eV from a metal with trapped electrons, 0.2 ± 0.1 from a hydride's metal and 0.1 ± 0.2 from an O beside a vacancy. Beside a charged defect that was alone, with no free carriers, the shifts would be roughly 0.2 eV higher for each positive charge and lower for each negative one, which can be 100% of them, and that isn't added. The few drawn atoms leave the zero of the shifts with a hole unsure by about 0.04 eV, or 8% of a shift of 0.5 eV. In five defects' cells, a cutoff of 600 eV or four k-points moved r²SCAN's shifts by at most 0.01 eV, or 2% of their mean size. Between gases, such shifts were within about 5% of those of PySCF with all electrons, though each metal had only two or three gases. No larger cell was tried, and no second code has repeated a film.", "lab_check": "Against hydroxyls' measured O 1s shifts in eight crystalline hydroxides and oxyhydroxides, r²SCAN's were 14% (0.16 eV) off on average, mostly too small, which passes our bar of 25%. LAK's and HSE06's were 12% off. In amorphous InGaZnO₄, ZnGa₂O₄ and ZnAl₂O₄, seven separations of O 1s from a metal's line, less the same in that metal's own oxide, were 92% (0.23 eV) off in r²SCAN, which misses that bar, though the sources themselves scatter by 0.1 to 0.3 eV. The shifts of metal–metal bonds in GaSe and InSe had the right sign and were 33% too small, but are too few for a test. No shift at a vacancy or a hydride was checked.", "series": "XPS shifts: oxygen vacancies in amorphous In–Ga–Zn oxide (In:Ga:Zn = 2:1:3)", "cell": {"name": "cell 1, site 152", "atoms_with_no_defect": "In24 Ga12 Zn36 O90", "side_Å": 12.56, "film's_density_g/cm³": 6.06}, "charge": "0", "metals_about_the_vacant_site_in_the_perfect_film": "In2GaZn", "atoms_within_4_Å_of_the_defect_or_described_below,_by_their_numbers_in_this_cell,_xyz_in_Å": "the vacant site: 0.00 0.00 0.00; Ga 32: 0.89 0.17 -1.41; In 5: -0.64 -2.01 -0.34; O 92: 1.36 1.79 -0.81; In 23: -2.02 1.11 0.83; O 102: -2.08 -0.99 1.01; O 140: 0.47 -1.84 1.68; Zn 61: 1.22 -0.27 2.35; Zn 52: 1.23 2.45 0.97; O 141: -2.34 1.05 -1.56; O 111: -0.77 2.84 0.81; O 127: 2.61 -0.66 -1.51; O 104: 2.62 0.76 1.61; O 152: 0.49 0.25 -3.25; O 95: 0.47 -2.64 -2.09; Zn 63: 3.38 -0.47 0.25; Zn 45: -1.48 0.06 -3.09; O 129: -1.63 1.47 2.95; In 15: -1.26 -2.41 2.86", "about_this_form": ["In r²SCAN this form's highest filled level lies over the conduction edge or within 0.3 eV of it, so in a larger cell the band may take its electrons.", "The perfect film here is a lower form of the cell, to which the search for this defect led, though the drawn atoms are the first form's."], "atoms": [{"line": "O 1s of atom 140", "is": "the most changed O within 4 Å", "neighbours_(and_how_many_O_each_metal_has)": "Zn at 1.86 Å (3 O), In at 2.15 Å (6 O), In at 2.17 Å (6 O), In at 2.31 Å (5 O)", "from_the_defect_Å": 2.54, "in_the_perfect_film": "Zn at 1.92 Å (4 O), In at 2.10 Å (6 O), In at 2.15 Å (6 O), In at 2.25 Å (6 O)", "moved_from_there_Å": 0.18, "initial-state_shift_in_r²SCAN_eV": 0.47, "of_which_the_change_from_the_perfect_film_eV": 0.34, "shift_with_the_hole_eV": {"r²SCAN": 0.28, "LAK": 0.26, "HSE06": 0.26}}, {"line": "Ga 2p of atom 32", "is": "a metal with a share of the trapped electrons", "neighbours": "O at 1.80, 1.88 and 1.91 Å; nearest metal In at 2.87 Å", "from_the_defect_Å": 1.67, "in_the_perfect_film": "O at 1.79, 1.85, 1.88 and 1.89 Å; nearest metal Zn at 3.01 Å", "moved_from_there_Å": 0.39, "s_electrons_gained_in_r²SCAN": 0.09, "initial-state_shift_in_r²SCAN_eV": -0.51, "of_which_the_change_from_the_perfect_film_eV": 0.24, "shift_with_the_hole_eV": {"r²SCAN": -1.28, "LAK": -1.42, "HSE06": -1.41}}, {"line": "In 3d of atom 5", "is": "a metal with a share of the trapped electrons", "neighbours": "O at 2.16, 2.17, 2.23, 2.28 and 2.31 Å; nearest metal Ga at 2.87 Å", "from_the_defect_Å": 2.14, "in_the_perfect_film": "O at 2.09, 2.15, 2.17, 2.23, 2.25 and 2.26 Å; nearest metal In at 3.19 Å", "moved_from_there_Å": 0.25, "s_electrons_gained_in_r²SCAN": 0.07, "initial-state_shift_in_r²SCAN_eV": -0.07, "of_which_the_change_from_the_perfect_film_eV": 0.26, "shift_with_the_hole_eV": {"r²SCAN": -0.68, "LAK": -0.74, "HSE06": -0.8}}], "other_atoms_within_4_Å": {"columns": "the atom (and its neighbours), its distance from the defect in Å, its initial-state shift in r²SCAN, and the change in that from the perfect film, in eV", "rows": ["O 92 (GaZn2) 2.39 -1.13 0.17", "In 23 (5 O, was 6 O) 2.45 0.37 0.36", "O 102 (In4) 2.52 -0.15 0.33", "Zn 61 (3 O, was 4 O) 2.66 0.98 0.57", "Zn 52 (5 O) 2.91 -0.18 0.12", "O 141 (InGaZn2) 3.00 0.29 0.00", "O 111 (In2Zn2) 3.05 -0.19 0.17", "O 127 (GaZn3) 3.09 -0.20 0.03", "O 104 (Zn4) 3.17 0.42 0.14", "O 152 (InGaZn) 3.29 -0.32 0.00", "O 95 (InGaZn2, was InGaZn) 3.40 -0.18 -0.08", "Zn 63 (4 O) 3.42 0.01 0.04", "Zn 45 (4 O) 3.43 0.05 0.03", "O 129 (InGaZn) 3.67 -0.61 0.13", "In 15 (6 O) 3.95 0.23 0.06"]}, "initial-state_shifts_in_r²SCAN_of_the_cell's_89_O": {"mean_change_from_the_perfect_film_of_the_10_within_4_Å_eV": 0.12, "greatest_eV": {"here": 0.8, "at_the_same_sites_in_the_perfect_film": 0.74}, "number_over_+0.8_eV": {"here": 0, "at_the_same_sites_in_the_perfect_film": 0}}, "mean_seconds_for_one_hole_on_16_vCPUs,_with_the_last_two_starting_from_r²SCAN's_orbitals": {"the start in PBEsol": 250, "r²SCAN": 430, "LAK": 520, "HSE06": 3059}, "run_times": ["r²SCAN ground state, with core levels and field gradients, in VASP, 2 runs (161 to 162 atoms): 577 to 644 s each on 16 vCPUs (AMD EPYC, Intel Xeon).", "single points with a core hole in r²SCAN, then LAK, then HSE06, in VASP, 3 runs (161 atoms): 3,303 to 4,758 s each on 16 vCPUs (AMD EPYC).", "LAK ground state, with core levels and field gradients, in VASP (161 atoms): 543 s on 16 vCPUs (Intel Xeon).", "HSE06 ground state, with core levels and field gradients, in VASP (161 atoms): 2,396 s on 16 vCPUs (AMD EPYC)."]}